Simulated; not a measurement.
{"formula": "Mg2NbPd3Sb3", "space_group": "Cc", "property": "Mössbauer parameters", "of": {"nucleus": "121Sb"}, "method": {"name": "r²SCAN", "program": "dft", "known_error": "In our tests its isomer shifts missed 16 measured ones by 0.5 mm/s on average, and its quadrupole couplings missed 83 measured ones of various elements, three of them Sb's, by 10% in the median."}, "notes": ["The parameters are for atoms at rest. Velocities are for the γ ray of 37.13 keV. The coupling is eQVzz, for the ground level's tabulated quadrupole moment Q of −543 mb (Stone, IAEA, INDC(NDS)-0833, 2021). A site's number counts its element's sites in the structure's order.", "The isomer shift is against InSb, from the density at the nucleus by a straight line that is fitted to the measured shifts of 16 sites. In our tests that line put InSb itself at +0.47 mm/s, and not at zero. How well it ranks similar crystals hasn't been tested.", "Spin–orbit coupling is left out, which can move the gradients at and beside Sb. In our tests it moved some heavy elements' by next to nothing, and Bi's in Bi₂Se₃ by over half."], "caution": "The crystal's structure or ground state is in some doubt; see the notes after the results.", "structure": {"cell": {"a": 7.694, "b": 13.292, "c": 7.675, "beta": 109.5}, "sites": [["Mg", "4a", 0, 0.0835, 0], ["Mg", "4a", 0.0039, 0.2502, 0.5001], ["Nb", "4a", 0.0044, 0.4162, 0.0012], ["Pd", "4a", 0.3677, 0.4163, 0.1228], ["Pd", "4a", 0.3814, 0.2444, 0.6231], ["Pd", "4a", 0.3853, 0.0772, 0.1325], ["Sb", "4a", 0.2467, 0.0834, 0.7534], ["Sb", "4a", 0.2541, 0.2472, 0.2493], ["Sb", "4a", 0.2554, 0.4137, 0.7478]], "relaxed_in": "r²SCAN", "starting_structure": "a calculated one from the Open Quantum Materials Database"}, "values": {"sites": {"Sb1": {"isomer_shift_mm_per_s": 1.8, "quadrupole_coupling_mm_per_s": -2.62, "Vzz_1e21_V_per_m2": 5.97, "asymmetry": 0.72, "Vzz_axis": "at 20° to its shortest bond (to Pd)"}, "Sb2": {"isomer_shift_mm_per_s": 1.8, "quadrupole_coupling_mm_per_s": 1.89, "Vzz_1e21_V_per_m2": -4.3, "asymmetry": 0.56, "Vzz_axis": "at 43° to its shortest bond (to Pd)"}, "Sb3": {"isomer_shift_mm_per_s": 1.83, "quadrupole_coupling_mm_per_s": -3.03, "Vzz_1e21_V_per_m2": 6.91, "asymmetry": 0.49, "Vzz_axis": "at 18° to its shortest bond (to Pd)"}}, "mean_isomer_shift_mm_per_s": 1.81}, "ground_state": {"method": "r²SCAN", "program": "dft", "energy_above_hull_meV_per_atom": 0, "magnetic_order": "none"}, "notes_on_the_results": {"notes": ["By Löwdin's projections, Sb1's valence shell holds 1.63 s and 3.99 p electrons, of which the p orbital along the axis of Vzz holds 1.30 electrons, and the two across it 1.34 each on average; Sb2's valence shell holds 1.63 s and 3.99 p electrons, of which the p orbital along the axis of Vzz holds 1.30 electrons, and the two across it 1.35 each on average; Sb3's valence shell holds 1.63 s and 3.99 p electrons, of which the p orbital along the axis of Vzz holds 1.30 electrons, and the two across it 1.35 each on average. These counts move charge from anions to cations, so they compare only between sites with like neighbours, and to about 0.03 electron. In our tests an imbalance of under 0.2 electron followed the gradient poorly. In a few test crystals an s electron was worth about −19 mm/s of shift, and a p electron +1.", "The remaining notes are on the crystal's structure and ground state.", "Without spin–orbit coupling, a narrow gap in r²SCAN of a compound of Sb, Te, Hg or Tl can be too wide as well as too narrow."]}, "run_times": {"this_property": ["r²SCAN single point with electric field gradients (18 atoms, 5×5×5 k-mesh): 19 s on 16 vCPUs (AMD EPYC).", "r²SCAN single point (18 atoms, 5×5×5 k-mesh): 46 s on 16 vCPUs (Intel Xeon).", "Together these used 17 vCPU-minutes."]}}